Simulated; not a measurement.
{"formula": "Ba6Au2Al", "space_group": "Fmmm", "property": "electric field gradients and quadrupole couplings", "method": {"name": "r²SCAN+rVV10", "program": "dft", "known_error": "In our tests on 74 crystals, 83 quadrupole couplings of various elements lay typically 10% from the measured ones, and within 25% four times in five, though small ones can be far off."}, "notes": ["The gradients are for atoms at rest. Vzz is the tensor's principal value of largest size. A coupling is the size of eQVzz/h, for the isotope's tabulated quadrupole moment Q (Stone, IAEA, INDC(NDS)-0833, 2021). A site's number counts its element's sites in the structure's order. The gradients are calculated with harder PAW data than usual, which can change the gradients at elements other than Au by about a tenth.", "Spin–orbit coupling is left out, which can move the gradients at and beside Au. In our tests it moved some heavy elements' by next to nothing, and Bi's in Bi₂Se₃ by over half."], "caution": "Some of these results are doubtful; see the notes after them.", "values": {"sites": {"Ba1": {"Vzz_1e21_V_per_m2": -2.04, "asymmetry": 0.89, "isotope": "137Ba", "quadrupole_coupling_size_MHz": 11.6, "highest_NQR_line_MHz": 6.55}, "Ba2": {"Vzz_1e21_V_per_m2": -1.68, "asymmetry": 0.05, "isotope": "137Ba", "quadrupole_coupling_size_MHz": 9.57, "highest_NQR_line_MHz": 4.79}, "Al": {"Vzz_1e21_V_per_m2": 0.42, "asymmetry": 0.25, "isotope": "27Al", "quadrupole_coupling_size_MHz": 1.5, "highest_NQR_line_MHz": 0.445}}}, "structure": {"cell": {"a": 5.77, "b": 15.226, "c": 17.216}, "sites": [["Ba", "8h", 0, 0.3712, 0], ["Ba", "16m", 0, 0.1215, 0.171], ["Au", "8i", 0, 0, 0.3409], ["Al", "4a", 0, 0, 0]], "relaxed_in": "r²SCAN+rVV10", "starting_structure": "a calculated one from the Alexandria database"}, "ground_state": {"method": "r²SCAN+rVV10", "program": "dft", "energy_above_hull_meV_per_atom": 24, "magnetic_order": "none"}, "notes_on_the_results": {"notes": ["By Löwdin's projections, Au's d orbitals hold 9.69 electrons, and dxy + dx²−y² − (dxz + dyz)/2 − dz² is 0.00, with z along the axis of Vzz. These counts move charge from anions to cations, so they compare only between sites with like neighbours, and to about 0.03 electron. A positive imbalance makes Vzz more positive, but uneven p orbitals, which aren't counted, often outweigh it.", "At Ba1, Ba2 and Al, a coarser mesh of k-points may change the gradient by up to a quarter, or by 0.04 × 10²¹ V/m² where it is small.", "Where the asymmetry is near 1, Vzz's sign and axis say little.", "The remaining notes are on the crystal's structure and ground state.", "No moments are counted, by the atomic spheres and the net moment, but the run that gives the ground state's energy is spin-polarised, which the real crystal may not be. Its spin density's absolute value adds up to 0.06 μB per atom. Other results here may be for a state without spin."]}, "run_times": {"this_property": ["r²SCAN+rVV10 single point with electric field gradients, 2 runs (9 atoms, 800 eV cutoff): 61 s (648 k-points) and 80 s (1,029 k-points) on 16 vCPUs (AMD EPYC).", "r²SCAN+rVV10 single point, 2 runs (9 atoms, 324 k-points, spin-polarised): 1.8 to 1.9 min each on 16 vCPUs (AMD EPYC).", "Together these used 96 vCPU-minutes."]}}